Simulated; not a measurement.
{"formula": "Ba2CaGa2", "space_group": "R-3m", "property": "Bader charges", "method": {"name": "r²SCAN, with Bader's analysis of the density", "program": "our DFT code", "known_error": "In our tests on over 100 crystals, our DFT code's and VASP's mean charges of an element differed by 0.01 e in the median, and by about 0.3 e at most, in perchlorates, where our DFT code's match a calculation with all the electrons."}, "notes": ["A Bader charge is not an oxidation state: in a salt it's usually smaller, and in an alloy it also counts how the atoms share the space.", "Our own script averages the atoms' charges, and gives any maximum of the density on a bond between two like atoms of a non-metal or metalloid to those atoms.", "Electrons between the atoms, as in an electride, count as an atom's unless the density has a maximum there."], "structure": {"cell": {"a": 5.769, "c": 17.786}, "sites": [["Ba", "6c", 0, 0, 0.2317], ["Ca", "3a", 0, 0, 0], ["Ga", "6c", 0, 0, 0.4295]], "relaxed_in": "r²SCAN", "starting_structure": "a calculated one from the Alexandria database"}, "values": {"mean_charges_e": {"Ba": 0.99, "Ca": 1.08, "Ga": -1.52}, "mean_basin_volumes_Å3": {"Ba": 32.0, "Ca": 22.3, "Ga": 42.3}}, "ground_state": {"method": "r²SCAN", "program": "our DFT code", "energy_above_hull_meV_per_atom": 49, "magnetic_order": "none"}, "run_times": {"this_property": ["Our DFT code, r²SCAN single point with Bader charges (5 atoms, 675 k-points): 15 s on 4 vCPUs (AMD EPYC)."]}}